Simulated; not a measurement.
{"formula": "Y10PtAl3", "space_group": "P6_3/mmc", "property": "magnetic ground state among collinear orders", "method": {"name": "r²SCAN", "program": "dft", "known_error": "On metals with no moment on V to Ni or in an f shell in our tests, it told rightly whether a magnet has a net moment or is an antiferromagnet in 4 of 7, gave moments to 7 of 18 that have no magnetic order, and made weak magnets' moments several times too large. Its competing phases and elements may have used any of our builds. Put on one zero, their energies agreed within 0.13 meV per atom in nine of ten, but about one magnetic run in fifty ended in another state."}, "notes": ["The moments are spins alone, and a site's is that within a sphere whose radius is about 0.4 of its atom's shortest bond.", "A label such as Y1 counts that element's sites, in the structure's order.", "The values with spin–orbit coupling rest on a further run, with no atom moved and the spins started along c. All the others leave it out.", "The polarisation is averaged over about 0.1 eV."], "caution": "Some of these results are doubtful; see the notes after them.", "values": {"magnetic_order": "ferromagnetic", "kind_of_order_is_decided_in_this_method": false, "net_moment_μB_per_formula_unit": 2.14, "magnetisation_T": 0.064, "site_moments_μB": {"Y1": 0.14, "Y2": 0.13, "Y3": 0.05, "Al": 0.03}, "spin_polarisation_at_fermi_level_percent": 4, "with_spin_orbit": {"sizes_of_spin_moments_μB": {"Y": 0.09}, "net_spin_moment_μB_per_formula_unit": 2.23}, "without_it_on_the_same_k_points": {"sizes_of_spin_moments_μB": {"Y": 0.09}, "net_spin_moment_μB_per_formula_unit": 2.32}, "list_of_orders": [{"order": "parallel spins", "energy_meV_per_magnetic_atom": -10.6}, {"order": "another order", "energy_meV_per_magnetic_atom": -9.6}, {"order": "no moments", "energy_meV_per_magnetic_atom": 0}]}, "structure": {"cell": {"a": 9.753, "c": 9.522}, "sites": [["Y", "2a", 0, 0, 0], ["Y", "6h", 0.5427, 0.0854, 0.25], ["Y", "12k", 0.2055, 0.411, 0.0598], ["Pt", "2c", "1/3", "2/3", 0.25], ["Al", "6h", 0.8832, 0.7664, 0.25]], "relaxed_in": "r²SCAN", "starting_structure": "a calculated one from the Open Quantum Materials Database"}, "ground_state": {"method": "r²SCAN", "program": "dft", "energy_above_hull_meV_per_atom": 2}, "notes_on_the_results": {"notes": ["By their coarse meshes of k-points, the list's energies can be several meV off.", "The magnetic order is undecided, since the lowest states are too close to rank with confidence. One of them has opposed spins and no net moment, and the values are for another. DFT often gives a metal weak moments that the real one lacks, so this one's may not be real.", "This is the lowest state found from 16 collinear starts. The list's distances and energies, per magnetic atom, are from rougher runs with fewer k-points, on the structure relaxed from parallel spins. With the two compared states relaxed and with the full k-points, the best other state lies 0.9 meV per magnetic atom higher. Most of the moment lies outside the spheres of the atoms that count as magnetic, so these energies aren't couplings between those atoms' spins. The atoms that count as magnetic here are 2/5 of the Y."]}}